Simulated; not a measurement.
{"formula": "Zr12AgAl3", "space_group": "P4/mmm", "property": "plasma frequency and Fermi velocity", "method": {"name": "r²SCAN", "program": "The DFT code and BoltzTraP2 26.3.1", "known_error": "In our tests on 28 metals, its plasma frequencies missed the measured ones by 13% in the median and were mostly too high, most of all in the magnets Fe and FeSn, at 1.7 and 2.6 times the measured."}, "notes": ["BoltzTraP2 interpolated the bands from 432 irreducible k-points. The sums over the Fermi surface are at 300 K, without spin–orbit coupling. The plasma frequency is Drude's, unscreened. All electrons are taken to have one mean free path λ, which isn't calculated. Correlations that make electrons heavier are left out."], "structure": {"cell": {"a": 4.38, "c": 17.544}, "sites": [["Zr", "1a", 0, 0, 0], ["Zr", "1b", 0, 0, 0.5], ["Zr", "2g", 0, 0, 0.2507], ["Zr", "4i", 0, 0.5, 0.1277], ["Zr", "4i", 0, 0.5, 0.3758], ["Ag", "1c", 0.5, 0.5, 0], ["Al", "1d", 0.5, 0.5, 0.5], ["Al", "2h", 0.5, 0.5, 0.2495]], "relaxed_in": "r²SCAN", "starting_structure": "a calculated one from the Alexandria database"}, "values": {"plasma_frequency_eV": 2.97, "rms_fermi_velocity_1e5_m_per_s": 2.75, "resistivity_times_mean_free_path_1e-16_ohm_m2": 16.9, "lowest_plasma_frequency_eV": 2.91, "highest_plasma_frequency_eV": 2.99, "resistivity_times_mean_free_path_along_best_axis_1e-16_ohm_m2": 16.4, "resistivity_times_mean_free_path_along_worst_axis_1e-16_ohm_m2": 18.0}, "ground_state": {"method": "r²SCAN", "program": "dft", "energy_above_hull_meV_per_atom": 26, "magnetic_order": "none"}, "notes_on_the_results": {"notes": ["The plasma frequency is 2.99 eV in the ab plane and 2.91 along c, with a root mean square of 2.97. On their own k-mesh, these sums have 0.93 states per eV and atom at the Fermi level.", "The resistivity times λ is 16.4 × 10⁻¹⁶ Ω m² in the ab plane and 18.0 along c, with a harmonic mean of 16.9."]}, "run_times": {"this_property": ["r²SCAN single point with band energies, 7 runs (16 atoms, 243 k-points): from 10 s (bands at 40 k-points) to 29 s (bands at 320 k-points) on 16 vCPUs (AMD EPYC), summing to 2.6 min.", "BoltzTraP2, band interpolation and Boltzmann transport, 4 runs (16 atoms): from 3 s (11 bands, 40 irreducible k-points) to 5 s (11 bands, 432 irreducible k-points) on 4 vCPUs (AMD EPYC), summing to 14 s.", "Together these used 43 vCPU-minutes."]}}